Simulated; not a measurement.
{"formula": "CsLiTiO3", "space_group": "Cmcm", "property": "spin–orbit splittings at the band edges", "method": {"name": "r²SCAN with spin–orbit coupling", "program": "dft", "known_error": "In our tests on 11 semiconductors with no atom heavier than tellurium, r²SCAN's split-off energies were typically 5% under the measured ones (in Carrier and Wei, arXiv:cond-mat/0403409), while its gaps are usually too narrow, and its spin splittings have had only one test against measurement (Sakano et al., arXiv:1205.3005)."}, "notes": ["The bands, and so the gap, were made self-consistent with spin–orbit coupling, with no atom moved.", "The crystal has an inversion, which with time reversal keeps every level twofold, so no band's spins are split.", "Coordinates of k are in the reciprocal axes of the conventional cell.", "The remaining notes are on the crystal's structure and ground state.", "In a wide-gap oxide of Ti, V, Nb, Ta, Mo or W, the gap in r²SCAN is typically 0 to 15% below the measured edge of absorption, by our tests."], "values": {"r²SCAN_gap_without_the_coupling_eV": 3.84, "r²SCAN_gap_with_the_coupling_eV": 3.84, "valence_top_at": "near k = (0.29, 1, 0)", "conduction_bottom_at": "Γ", "valence_spin_splitting_meV": 0, "valence_spin_splitting_coefficient_α_eV_Å": 0, "conduction_spin_splitting_meV": 0, "conduction_spin_splitting_coefficient_α_eV_Å": 0}, "structure": {"cell": {"a": 5.501, "b": 13.589, "c": 5.434}, "sites": [["Cs", "4c", 0, 0.2508, 0.25], ["Li", "4c", 0, 0.5146, 0.25], ["Ti", "4c", 0, 0.958, 0.25], ["O", "4c", 0, 0.8303, 0.25], ["O", "8e", 0.2344, 0, 0]], "relaxed_in": "r²SCAN", "starting_structure": "a calculated one from the Alexandria database"}, "ground_state": {"method": "r²SCAN", "program": "dft", "energy_above_hull_meV_per_atom": 31, "magnetic_order": "none"}, "notes_on_the_results": {"notes": ["Without the coupling, neither edge is a threefold level that lies clear of the other bands, so no split-off energy is given."]}, "run_times": {"this_property": ["r²SCAN+SOC single point with band energies (12 atoms, 48 k-points, with a search for the band edges over many further k-points): 11 s on 16 vCPUs (Intel Xeon)."]}}